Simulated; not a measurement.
{"formula": "TiPd", "space_group": "Pmma", "property": "relaxed structure and ground state", "method": {"name": "AM05", "program": "VASP 6.6.1", "in_general": "The crystal is relaxed with density functional theory in VASP, a plane-wave PAW code, using AM05, a GGA functional, with spin. DFT starts from a learned potential's guess (PET-MAD or PET-OMat) where that lies near the starting structure, and from the starting structure too where the guess goes far. A few collinear magnetic orders are tried wherever a moment survives, and the relaxation keeps the starting symmetry unless such an order lowers it. All this is at 0 K, for perfectly ordered crystals, without zero-point energy, spin–orbit coupling, a Hubbard U or long-range dispersion forces. VASP gives the energies, forces and stresses, and our own optimiser moves the atoms and the cell, with the stress corrected for the finite cutoff."}, "values": {"volume_Å3_per_atom": 15.06, "density_g_per_cm3": 8.51, "formation_energy_eV_per_atom": -0.558, "band_gap_eV": 0.0, "magnetic_order": "none"}, "structure": {"cell": {"a": 4.525, "b": 2.754, "c": 4.834}, "sites": [["Ti", "2e", 0.25, 0, 0.2004], ["Pd", "2f", 0.25, 0.5, 0.6857]], "relaxed_in": "AM05", "starting_structure": "a calculated one from the Materials Project", "before_relaxation": {"space_group": "Pmma", "cell": {"a": 4.57, "b": 2.775, "c": 4.876}, "sites": [["Ti", "2e", 0.25, 0, 0.2025], ["Pd", "2f", 0.25, 0.5, 0.6866]]}}, "notes_on_the_results": {"notes": ["Relaxed TiPd: space group Pmma, 4 atoms in the primitive cell, 15.06 Å³ per atom, 8.51 g/cm³", "Neighbours: Ti has 8 Pd (4 at 2.71, 2 at 2.72 and 2 at 2.84 Å) and 4 Ti (2 at 2.75 and 2 at 2.98 Å) [anticuboctahedron]. Pd has 8 Ti (4 at 2.71, 2 at 2.72 and 2 at 2.84 Å) and 4 Pd (2 at 2.75 and 2 at 2.89 Å) [anticuboctahedron].", "Formation energy: −0.558 eV per atom, from ω-Ti (space group P6/mmm; AM05 puts this form 16 meV per atom lower than hcp Ti) and fcc Pd (space group Fm-3m).", "Magnetism: no moments. No lower state came from starting with parallel or opposed spins.", "Band gap (AM05): none, so it is a metal. The density of states at the Fermi level, averaged over about 0.1 eV, is 1.13 per eV per atom."]}, "run_times": {"this_calculation": ["VASP, AM05 single point, 9 runs (light settings): from 18 s (4 atoms, 72 k-points, spin-polarised) to 80 s (8 atoms, 192 k-points, spin-polarised) on 16 vCPUs, summing to 6.6 min.", "The learned potential PET-OMat, finite-difference Hessian to precondition DFT's relaxation, 2 runs (4 atoms): 9 s each on 4 vCPUs (Intel Xeon).", "VASP, AM05 relaxation, 2 runs (4 atoms, 3 steps): 56 s (320 k-points) and 2.9 min (1,792 k-points) on 16 vCPUs (Intel Xeon).", "VASP, AM05 single point with band energies (4 atoms, 672 k-points, bands at 320 k-points): 93 s on 16 vCPUs (Intel Xeon).", "Together these used 3.2 vCPU-hours."]}}